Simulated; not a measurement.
{"formula": "ZnSb", "space_group": "P-1", "property": "Mössbauer parameters", "of": {"nucleus": "121Sb"}, "method": {"name": "r²SCAN+rVV10", "program": "dft", "known_error": "In our tests its isomer shifts missed 16 measured ones by 0.5 mm/s on average, and its quadrupole couplings missed 83 measured ones of various elements, three of them Sb's, by 10% in the median."}, "notes": ["The parameters are for atoms at rest. Velocities are for the γ ray of 37.13 keV. The coupling is eQVzz, for the ground level's tabulated quadrupole moment Q of −543 mb (Stone, IAEA, INDC(NDS)-0833, 2021).", "The isomer shift is against InSb, from the density at the nucleus by a straight line that is fitted to the measured shifts of 16 sites. In our tests that line put InSb itself at +0.47 mm/s, and not at zero. How well it ranks similar crystals hasn't been tested.", "Spin–orbit coupling is left out, which can move the gradients at and beside Sb. In our tests it moved some heavy elements' by next to nothing, and Bi's in Bi₂Se₃ by over half."], "caution": "The crystal's structure or ground state is in some doubt; see the notes after the results.", "structure": {"cell": {"a": 4.459, "b": 4.479, "c": 6.318, "alpha": 107.92, "beta": 91.11, "gamma": 119.16}, "sites": [["Zn", "2i", 0.2132, 0.0679, 0.1856], ["Sb", "2i", 0.1009, 0.5434, 0.7299]], "relaxed_in": "r²SCAN+rVV10", "starting_structure": "a calculated one from the Alexandria database"}, "values": {"sites": {"Sb": {"isomer_shift_mm_per_s": -0.07, "quadrupole_coupling_mm_per_s": -13.15, "Vzz_1e21_V_per_m2": 30.0, "asymmetry": 0.32, "Vzz_axis": "towards a neighbouring Sb"}}}, "ground_state": {"method": "r²SCAN+rVV10", "program": "dft", "energy_above_hull_meV_per_atom": 27, "magnetic_order": "none"}, "notes_on_the_results": {"notes": ["By Löwdin's projections, Sb's valence shell holds 1.80 s and 4.03 p electrons, of which the p orbital along the axis of Vzz holds 1.06 electrons, and the two across it 1.49 each on average. These counts move charge from anions to cations, so they compare only between sites with like neighbours, and to about 0.03 electron. In our tests such counts followed large changes of a gradient, but not always those of about 10%. In a few test crystals an s electron was worth about −19 mm/s of shift, and a p electron +1.", "The remaining notes are on the crystal's structure and ground state.", "The crystal lies 27 meV per atom above another structure of this formula, a measured one (COD 9008882) in space group Pbca."]}, "run_times": {"this_property": ["r²SCAN+rVV10 single point with electric field gradients, 2 runs (4 atoms): 22 s (3,960 k-points) and 2.1 min (10,140 k-points) on 16 vCPUs.", "r²SCAN+rVV10 single point (4 atoms, 2,160 k-points): 17 s on 16 vCPUs (AMD EPYC).", "Together these used 44 vCPU-minutes."]}}